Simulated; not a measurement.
{"formula": "Sr3BiN", "space_group": "Pm-3m", "property": "point defect", "of": {"defect": "N vacancy"}, "method": {"name": "r²SCAN+rVV10 supercell at one k-point, searched from several starting structures in PBEsol, corrected for its size, and set against HSE06's band edges", "program": "VASP 6.6.1, with our DFT code for the band edges and the permittivity, and pydefect 0.10.1 for the correction", "known_error": "Seven anion vacancies' levels were 0.6 eV from measured ones on average; formation energies were 0.5 eV off for Schottky and Frenkel pairs, nearly all in halides, and a like calculation of neutral oxygen vacancies was 0.8 eV off."}, "notes": ["Charges from +3 to +1 were calculated, in a supercell of 50 atoms whose images lie 11.6 Å apart. There, at one mean-value k-point, away from Γ, VASP relaxed five defect structures with PBEsol, and then, with r²SCAN+rVV10, the best at each charge that the defect held. A relaxation stops, often at its first step in the second functional, once it is predicted to gain under 4 meV more in the first or 8 meV in the second, and that gain is counted. One that runs out of steps may have up to 50 meV left. The size correction (after Kumagai and Oba) uses a static permittivity of 28.", "The remaining notes are on the crystal's structure and ground state.", "The ground state's two gaps alone don't show whether spin–orbit coupling has inverted the bands.", "Without spin–orbit coupling, the gap in r²SCAN+rVV10 of a compound of Pb, Bi or Po can be far wider than the real one, as it is in PbTe and Bi₂Te₃.", "With spin–orbit coupling a gap in r²SCAN+rVV10 is usually too narrow, unless the bands are inverted, so it needn't be nearer the real one than the gap without."], "caution": "Some of these results are doubtful; see the notes after them.", "structure": {"cell": {"a": 5.199}, "sites": [["Sr", "3c", 0, 0.5, 0.5], ["Bi", "1a", 0, 0, 0], ["N", "1b", 0.5, 0.5, 0.5]], "relaxed_in": "r²SCAN+rVV10", "starting_structure": "a calculated one from the Materials Project"}, "values": {"host_band_gap_eV": 0.92, "stable_charges": [2, 1], "further_charges_may_be_stable": true, "transition_levels": [{"charges": "+2/+1", "above_valence_band_eV": null, "below_conduction_band_eV": null}], "formation_energy_with_fermi_level_at_valence_band_top_eV": {"+3": -1.5, "+2": -1.66, "+1": null}, "formation_energy_with_fermi_level_in_mid_gap_eV": -0.74, "growth_for_these_energies": {"favours_the_defect": "most", "chemical_potentials_from_elements_at_0_K_eV": {"N": -2.63}, "in_equilibrium_with": ["elemental Sr", "solid Sr₅Bi₃ from the Materials Project"]}, "opposite_growth": {"chemical_potentials_from_elements_at_0_K_eV": {"N": -1.03}, "in_equilibrium_with": ["N₂ gas at 1000 K and 1 bar"], "adds_to_formation_energy_eV": 1.6}, "unpaired_electrons": {"+2": 1}}, "ground_state": {"method": "r²SCAN+rVV10", "program": "our DFT code", "energy_above_hull_meV_per_atom": 0, "magnetic_order": "none"}, "notes_on_the_results": {"notes": ["Aligned by the mean electrostatic potential, HSE06's valence-band top lies 0.35 eV below r²SCAN+rVV10's, and its conduction-band bottom 0.08 eV above r²SCAN+rVV10's, whose gap is 0.49 eV with the supercell's settings. These values leave out spin–orbit coupling, which narrows the ground state's gap by 0.21 eV. Unless it is said below, a deep level stays put while those edges move, so its depth changes by that edge's shift.", "The level (+2/+1) isn't given: a further electron may well be held like the one before it, but this method can't show how deeply. It isn't known whether the defect can turn negative.", "At a charge of +2, with one unpaired electron, its 6 nearest Sr (at first 2.60 Å away) move about 0.15 Å outwards.", "These further numbers aren't settled. By r²SCAN+rVV10's own states, at +3, +2 and +1, (+2/+1) lies 0.01 eV inside the conduction band.", "Whether a charge more negative than +1 is stable isn't known, since that turns on an energy that this method can't give.", "These numbers aren't settled, and are only for information. With the Fermi level at the valence-band top, the formation energy came out at −0.76 eV or less at a charge of +1 and 0.16 eV or less at 0. A bound isn't a run's energy, but that of the next charge with a weakly bound carrier added.", "N₂ is taken as no richer than at 1000 K and 1 bar, and all else is at 0 K. With the Fermi level less than 0.83 eV above the valence-band top its energy is below zero, so it would form until it had pushed the Fermi level back.", "The remaining notes are on the crystal's structure and ground state.", "Learned potentials relaxed some other structures of this formula and put them higher, and DFT didn't calculate them, so one may still be lower."]}, "run_times": {"this_property": ["Our DFT code, r²SCAN single point, 2 runs (5 atoms): 5 s (54 k-points) and 6 s (256 k-points) on 4 vCPUs (AMD EPYC).", "Our DFT code, r²SCAN single point with band energies, 3 runs (5 atoms): from 5 s (256 k-points, bands at 2 k-points) to 10 s (256 k-points, bands at 44 k-points) on 4 vCPUs (AMD EPYC), summing to 21 s.", "Our DFT code, HSE06 single point (5 atoms, 108 k-points): 14 s on 16 vCPUs (AMD EPYC).", "Our DFT code, r²SCAN DFPT Γ-point phonons, permittivity and Born charges with their ground state (5 atoms, 256 k-points, 2,048-point k-mesh for the density and further k-points of its own for the field's response): 26 s on 16 vCPUs (AMD EPYC).", "pydefect, finite-size charge corrections, 8 runs: 2 to 3 s each on 4 vCPUs (Intel Xeon), summing to 17 s.", "Its runs, timed or not, include those on the perfect crystal, and any on an element, but not those behind its hull of competing phases."]}}